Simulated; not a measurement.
{"formula": "Rb2NaAl6F21", "space_group": "C2", "property": "point defect", "of": {"defect": "interstitial F"}, "method": {"name": "r²SCAN supercell at one k-point, searched from several starting structures in PBEsol, corrected for its size, and set against HSE06's band edges", "program": "VASP 6.6.1, with our DFT code for the band edges and the permittivity, and pydefect 0.10.1 for the correction"}, "notes": ["Each charge's spin was chosen at a k-point that splits degenerate levels, and in PBEsol unless another came close there, so a higher one may be the true one. Only its likeliest places were calculated, so a lower one may have been missed. Only the nearest neighbours are listed, so longer bonds may be left out.", "The remaining notes are on the crystal's structure and ground state.", "The gap of a halide in r²SCAN is typically 25 to 35% too narrow, by our tests."], "caution": "Some of these results are doubtful; see the notes after them.", "structure": {"cell": {"a": 12.044, "b": 6.975, "c": 10.149, "beta": 113.2}, "sites": [["Rb", "4c", 0.1368, 0, 0.9067], ["Na", "2a", 0, 0.4787, 0], ["Al", "4c", 0.0635, 0.4651, 0.6909], ["Al", "4c", 0.1867, 0.2154, 0.31], ["Al", "4c", 0.1867, 0.716, 0.307], ["F", "2b", 0, 0.5127, 0.5], ["F", "4c", 0.0347, 0.6489, 0.2861], ["F", "4c", 0.0526, 0.2839, 0.3397], ["F", "4c", 0.1075, 0.2239, 0.1252], ["F", "4c", 0.1231, 0.4222, 0.8757], ["F", "4c", 0.1402, 0.717, 0.12], ["F", "4c", 0.1454, 0.9647, 0.3118], ["F", "4c", 0.1603, 0.2833, 0.6641], ["F", "4c", 0.1754, 0.6495, 0.712], ["F", "4c", 0.2308, 0.4656, 0.3133], ["F", "4c", 0.2305, 0.7045, 0.4989]], "relaxed_in": "r²SCAN", "starting_structure": "a measured one from the Crystallography Open Database"}, "values": {"stable_charges": null, "transition_levels": null, "formation_energy_with_fermi_level_at_valence_band_top_eV": null, "formation_energy_with_fermi_level_in_mid_gap_eV": null}, "ground_state": {"method": "r²SCAN", "program": "our DFT code", "energy_above_hull_meV_per_atom": 1, "magnetic_order": "none"}, "notes_on_the_results": {"notes": ["By its imaginary polar vibration the perfect crystal would distort at 0 K, and these numbers are for the undistorted form.", "Charges from +1 to −1 were calculated, in a supercell of 90 atoms whose images lie 10.1 Å apart. There, at one mean-value k-point, away from Γ, VASP relaxed ten defect structures with PBEsol, and then, with r²SCAN, the best at each charge that the defect held. A relaxation stops, often at its first step in the second functional, once it is predicted to gain under 4 meV more in the first or 8 meV in the second, and that gain is counted. One that runs out of steps may have up to 50 meV left. The size correction (after Kumagai and Oba) uses a static permittivity taken as 4.8 to 11.6 by axis. In our DFT code's perturbation theory with r²SCAN a polar vibration is imaginary, at 26i cm⁻¹, so the crystal has no static permittivity of its own, and that vibration is taken as real and very soft.", "The band edges are HSE06's, by our DFT code, 9.6 eV apart. Aligned by the mean electrostatic potential, HSE06's valence-band top lies 1.14 eV below r²SCAN's, and its conduction-band bottom 0.19 eV above r²SCAN's, whose gap is 8.24 eV with the supercell's settings. Unless it is said below, a deep level stays put while those edges move, so its depth changes by that edge's shift.", "The defect's levels aren't settled, since at a charge of 0 a run didn't finish or didn't settle.", "The study goes on without counting those runs of the defect, so none of the numbers below is settled. As the Fermi level rises through the gap, the defect's charge goes from +1 to 0, then −1. (+1/0) lies 1.33 eV above the valence-band top and 8.23 eV below the conduction-band bottom. (0/−1) lies 4.50 eV above the valence-band top and 5.06 eV below the conduction-band bottom. A missing state could only deepen the acceptor level.", "At a charge of −1, it has 1 Rb at 2.73 Å and 9 F at 2.78 to 3.30 Å. At a charge of 0, with one unpaired electron and 65% of the atoms' spin on one F, it has 2 F at 2.02 to 2.08 Å and 1 Na at 2.21 Å. At a charge of +1, it has 2 F at 1.70 to 1.74 Å.", "Formation energy, not settled: 1.49 eV with the Fermi level in mid-gap (0.43 eV at the valence-band top and −3.29 eV at the conduction-band bottom), under the conditions of growth that favour the defect most, with a chemical potential, counted from the element at 0 K, of −1.09 eV for F, in equilibrium with F₂ gas at 1000 K and 1 bar. Under the conditions that favour it least, it costs 4.07 eV more. Where the energy is below zero, the defect would form until it had moved the Fermi level. These energies put the crystal 1 meV per atom above its competing phases of other formulas, which is within the functional's error, so it is taken as level with them, which narrows the chemical potentials' range or fixes them.", "At a charge of 0 the defect can capture an electron from the conduction-band bottom, which frees 5.06 eV. Its luminescence isn't settled, since its levels aren't, so these numbers are only for information. The atoms then rearrange, by 23.4 amu^½ Å in mass-weighted distance, and give 2.05 eV to phonons, so the emission peaks at 3.01 eV. Of that relaxation, 0.69 eV is the correction for the cell's size, mostly for the ions' polarisation beyond it. The motion and its forces are only those within the cell. An atom moves by 1.5 Å or more, so that distance is too long if a like site lies nearer. By the forces that set off that motion, the phonons' mean energy is 59 meV, and so the Huang–Rhys factor is 35. That makes the band 0.82 eV wide at half its height in the cold, and 0.91 eV at 300 K. The two states' parabolas cross 1.1 eV up, which is the classical barrier to capture without light. Any error in HSE06's gap passes into these energies.", "At a charge of 0 at least one starting structure didn't settle, or rearranged the whole cell, and is left out."], "on_the_method": {"known_error": "This sort of defect wasn't checked systematically, but donors' levels deeper than 0.1 eV were 0.4 eV from measured ones on average, and anion vacancies' 0.6 eV; formation energies were 0.5 eV off for Schottky and Frenkel pairs, nearly all in halides, and a like calculation of neutral oxygen vacancies was 0.8 eV off."}}, "run_times": {"this_property": ["Our DFT code, r²SCAN single point (30 atoms, 24 k-points): 17 s on 4 vCPUs (Intel Xeon).", "Our DFT code, HSE06 single point with band energies (30 atoms, 15 k-points, bands at 1 k-point): 96 s on 16 vCPUs (AMD EPYC).", "Our DFT code, r²SCAN single point with band energies (30 atoms, 63 k-points, bands at 4 k-points): 12 s on 16 vCPUs (AMD EPYC).", "Our DFT code, r²SCAN DFPT Γ-point phonons, permittivity and Born charges with their ground state (30 atoms, 24 k-points, further k-points of its own for the field's response): 72 s on 16 vCPUs (AMD EPYC).", "pydefect, finite-size charge corrections, 12 runs: 2 to 4 s each on 4 vCPUs, summing to 26 s.", "Its runs, timed or not, include those on the perfect crystal, and any on an element, but not those behind its hull of competing phases."]}}